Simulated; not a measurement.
{"formula": "Ti", "space_group": "Cmcm", "property": "magnetic ground state among collinear orders", "method": {"name": "r²SCAN", "program": "dft", "known_error": "On metals with no moment on V to Ni or in an f shell in our tests, it told rightly whether a magnet has a net moment or is an antiferromagnet in 4 of 7, gave moments to 7 of 18 that have no magnetic order, and made weak magnets' moments several times too large. Its competing phases and elements may have used one too. Put on one zero, their energies agreed within 0.13 meV per atom in nine of ten, but about one magnetic run in fifty ended in another state."}, "notes": ["The moments are spins alone, and a site's is that within a sphere whose radius is about 0.4 of its atom's shortest bond.", "A label such as Ti1 counts that element's sites, in the structure's order.", "The polarisation is averaged over about 0.1 eV, and is negative since it favours the spin of the negative moments."], "caution": "Some of these results are doubtful; see the notes after them.", "structure": {"cell": {"a": 2.811, "b": 10.767, "c": 4.56}, "sites": [["Ti", "4c", 0, 0.0631, 0.25], ["Ti", "4c", 0, 0.3178, 0.25]], "relaxed_in": "r²SCAN", "starting_structure": "a calculated one from the Alexandria database"}, "values": {"magnetic_order": "ferrimagnetic", "kind_of_order_is_decided_in_this_method": true, "net_moment_μB_per_formula_unit": 0.01, "magnetisation_T": 0.005, "site_moments_μB": {"Ti1": 0.39, "Ti2": -0.36}, "spin_polarisation_at_fermi_level_percent": -18, "list_of_orders": [{"order": "the ground state's order (spins opposed in none of the Ti1–Ti1 pairs at 2.65 Å and all of the Ti1–Ti2 pairs at 2.74 Å)", "energy_meV_per_magnetic_atom": 0}, {"order": "spins opposed in all of the Ti1–Ti1 pairs at 2.65 Å (0.4 μB on only half of the Ti)", "energy_meV_per_magnetic_atom": 4.2}, {"order": "no moments", "energy_meV_per_magnetic_atom": 4.8}]}, "ground_state": {"method": "r²SCAN", "program": "dft", "energy_above_hull_meV_per_atom": 29}, "notes_on_the_results": {"notes": ["By their coarse meshes of k-points, the list's energies can be several meV off.", "The crystal lies 29 meV per atom above another structure of this formula, one from the Materials Project in space group P6/mmm.", "Spins are parallel out to 2.65 Å, and opposed in all of the Ti1–Ti2 pairs at 2.74 Å and in none of the Ti1–Ti1 pairs at 2.81 Å. DFT often gives a metal weak moments that the real one lacks, so this one's may not be real.", "This is the lowest state found from seven collinear starts. The list's distances and energies, per Ti, are from rougher runs with fewer k-points, on the structure relaxed from parallel spins. Some spins of a parallel start turned over by themselves, so there is no relaxed parallel state to compare with."]}}